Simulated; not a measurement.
{"formula": "Ti11O18", "space_group": "P1", "property": "effective masses", "method": {"name": "r²SCAN+U without spin–orbit coupling or phonons, as the bare bands' conductivity masses, averaged over each edge's carriers at 300 K", "program": "The DFT code and BoltzTraP2 26.3.1"}, "notes": ["A carrier's mass is the harmonic mean over directions.", "The distance to the next band is the least at one k-point, among the states within 0.1 eV of the edge.", "A density-of-states mass is that of one band with both spins which would hold as many carriers.", "The moments are held in their order, which a real crystal may have lost at 300 K. Another order, even of nearly the same energy, can halve or double a heavy mass.", "The calculated cell is nearly 3 copies of a smaller one. That folds the bands, so the next band can be the same one, brought from another wavevector.", "These masses can depend strongly on the U, and with the same U two codes differed by a quarter in one of our tests. Real carriers in such a crystal may hop as small polarons, which are left out.", "The remaining notes are on the crystal's structure and ground state.", "r²SCAN+U can choose the wrong magnetic order, or give one to a crystal that really has none.", "A U can give moments to a compound with one d electron that really has none, as it does the metal SrVO₃, and VO₂, whose ions really pair."], "caution": "Some of these results are doubtful; see the notes after them.", "values": {"electron_mass_mₑ": 3.2, "electron_masses_by_direction_mₑ": {"at 17° from the normal to the ac plane": 2.6, "at 8° from the normal to the bc plane": 3.3, "at 7° from c": 3.9}, "electron_density_of_states_mass_mₑ": 1.9, "effective_density_of_conduction_states_at_300_K_per_cm3": 6.4e+19, "distance_to_the_next_conduction_band_of_its_spin_eV": 0.08, "distance_to_the_conduction_bottom_of_the_other_spin_eV": 0.06, "hole_mass_mₑ": 13, "hole_masses_by_direction_mₑ": {"at 10° from [011]": 7.5, "at 7° from [01−1]": 15, "at 9° from the normal to the bc plane": 41}, "hole_density_of_states_mass_mₑ": 10, "effective_density_of_valence_states_at_300_K_per_cm3": 8.1e+20, "distance_to_the_next_valence_band_of_its_spin_eV": 0.06, "distance_to_the_valence_top_of_the_other_spin_eV": 0.04}, "structure": {"cell": {"a": 5.517, "b": 7.548, "c": 8.842, "alpha": 113.27, "beta": 105.03, "gamma": 95.82}, "sites": [["Ti", "1a", 0, 0, 0], ["Ti", "1a", 0.0047, 0.495, 0.9945], ["Ti", "1a", 0.2622, 0.8775, 0.3459], ["Ti", "1a", 0.2665, 0.3868, 0.3393], ["Ti", "1a", 0.3359, 0.3374, 0.6632], ["Ti", "1a", 0.5766, 0.1899, 0.9806], ["Ti", "1a", 0.5955, 0.7074, 0.9918], ["Ti", "1a", 0.654, 0.6597, 0.3271], ["Ti", "1a", 0.6619, 0.1631, 0.3334], ["Ti", "1a", 0.9321, 0.0252, 0.6683], ["Ti", "1a", 0.9451, 0.5526, 0.6601], ["O", "1a", 0.0182, 0.3095, 0.1169], ["O", "1a", 0.0377, 0.3427, 0.4573], ["O", "1a", 0.0189, 0.3374, 0.7664], ["O", "1a", 0.2058, 0.0485, 0.5471], ["O", "1a", 0.2424, 0.0625, 0.8825], ["O", "1a", 0.2582, 0.0588, 0.2395], ["O", "1a", 0.341, 0.6203, 0.7766], ["O", "1a", 0.336, 0.6525, 0.4097], ["O", "1a", 0.369, 0.6745, 0.1342], ["O", "1a", 0.5615, 0.3607, 0.2184], ["O", "1a", 0.5688, 0.3712, 0.5255], ["O", "1a", 0.5949, 0.3955, 0.905], ["O", "1a", 0.651, 0.9681, 0.4373], ["O", "1a", 0.6899, 1.0088, 0.1036], ["O", "1a", 0.7255, 0.0341, 0.8139], ["O", "1a", 0.8888, 0.7242, 0.5524], ["O", "1a", 0.9133, 0.7132, 0.9017], ["O", "1a", 0.9086, 0.7099, 0.2014]], "relaxed_in": "r²SCAN+U (U = 1.4 eV on Ti)", "starting_structure": "a calculated one from the Materials Project"}, "ground_state": {"method": "r²SCAN+U", "program": "dft", "energy_above_hull_meV_per_atom": 37, "magnetic_order": "ferrimagnetic"}, "notes_on_the_results": {"notes": ["The gap of these bands, 0.73 eV, is well under HSE06's, 1.45, but HSE06 can overstate the gaps of such compounds, so either may be the nearer.", "The remaining notes are on the crystal's structure and ground state.", "Its opposed Ti moments are equal, as in an antiferromagnet, and it counts as ferrimagnetic only because no symmetry relates their sites."], "on_the_method": {"known_error": "We have no test on magnets or on bands as narrow as its electrons' and holes', whose masses depend strongly on the functional and the U, and whose real carriers often hop as small polarons."}}, "run_times": {"this_property": ["r²SCAN+U single point with band energies, 5 runs (29 atoms, 160 k-points, spin-polarised): from 95 s (bands at 1 k-point) to 4.9 min (bands at 320 k-points) on 16 vCPUs (AMD EPYC), summing to 18 min.", "BoltzTraP2, band interpolation and Boltzmann transport (29 atoms, 16 bands, 368 irreducible k-points): 6 s on 4 vCPUs (Intel Xeon).", "Together these used 4.8 vCPU-hours."]}}